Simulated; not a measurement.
{"formula": "PtSn5Se4", "space_group": "I4/mmm", "property": "optical response and colour of a metal", "method": {"name": "r²SCAN+rVV10", "program": "dft", "known_error": "In our tests on 21 metals, its reflectance near 633 nm missed the measured one by 4 percentage points in the median, but by 19 to 28 in copper, TiN and AuAl₂, and in an earlier test by 38 in VN."}, "notes": ["The spectrum is that of independent particles, without local fields or spin–orbit coupling. The free electrons' damping isn't calculated, but taken as 0.1 eV. The transitions between bands are smeared by 0.1 eV, and their lifetimes, which would smooth peaks and dips, are left out.", "A reflectance is a flat surface's at normal incidence, and the colour is that of its mirror reflection in daylight. They and ε are means over polarisations. The film is free-standing and has that mean ε, and the sunlight is AM1.5G. The sphere is far smaller than the wavelength, and a value for a range is a mean over photon energy.", "The lowest plasmon is taken as the first energy at which ε₁ rises through zero with an ε₂ under 2, or under 5 if that zero is sharp. The strongest peak of energy loss can lie far higher. Over 8 eV ε₁ often grazes zero, so the plasmon can be many eV wide, and another zero could have counted. Its energy hasn't been tested against measurement."], "structure": {"cell": {"a": 4.101, "c": 29.501}, "sites": [["Pt", "2a", 0, 0, 0], ["Sn", "2b", 0, 0, 0.5], ["Sn", "4e", 0, 0, 0.0904], ["Sn", "4e", 0, 0, 0.2995], ["Se", "4e", 0, 0, 0.1981], ["Se", "4e", 0, 0, 0.3975]], "relaxed_in": "r²SCAN+rVV10", "starting_structure": "a calculated one from the Alexandria database"}, "values": {"unscreened_plasma_energy_of_free_electrons_eV": 3.82, "least_unscreened_plasma_energy_over_polarisations_eV": 2.24, "polarisation_of_plasmon_and_onset": "across c", "lowest_plasmon_eV": 15.88, "interband_onset_eV": null, "reflectance_percent": {"450 nm": 59, "550 nm": 63, "633 nm": 63, "650 nm": 63}, "permittivity_at_633_nm": {"ε1": -1.9, "ε2": 32}, "interband_ε2": {"0.5 eV": 38, "0.75 eV": 30, "1 eV": 31, "1.25 eV": 33, "1.5 eV": 35, "2 eV": 31, "3 eV": 16, "5 eV": 5.6}, "plasmonic_quality_−ε1/ε2_at_633_nm": 0.06, "colour_CIELAB": {"L*": 83, "a*": 0, "b*": 3, "C*": 3}, "sunlight_absorbed_by_an_opaque_piece_percent": 39, "daylight_through_a_10_nm_film_percent": 16, "width_of_hyperbolic_range_eV": 0.0, "absorption_of_a_small_sphere_in_water_um2_per_um3": {"400 to 700 nm": 13, "700 to 1350 nm": 3.6}, "mean_interband_ε2_from_800_to_2500_nm": 33}, "ground_state": {"method": "r²SCAN+rVV10", "program": "dft", "energy_above_hull_meV_per_atom": 107, "magnetic_order": "none"}, "notes_on_the_results": {"notes": ["The free electrons' plasma energy is 3.82 eV (4.4 across c and 2.2 along c). The plasmon is given for light polarised across c, where the crystal conducts best. That polarisation's ε₁ first rises through zero at 0.79 eV, but with an ε₂ of 19 that is too damped to count as a plasmon. The lowest zero that is sharp, or has little loss, is the plasmon at 15.88 eV.", "Up to 8 eV, the mean ε₂ of the transitions between bands has a local peak of 36 at 1.6 eV. For light polarised across c, the ε₂ of the transitions between bands is already over 1 at 0.3 eV, the lowest energy that is looked at, so no onset is given. A clear window, in which it stays under 1 just above the plasmon, is looked for only where the plasmon lies under 5 eV.", "At 633 nm, by axis, ε is 3.5 + 34i across c and −13 + 28i along c. Depending on the polarisation, it reflects 60% across c and 68% along c, a contrast of 8 points.", "The absorption of a small sphere of it in water has no strong, clear peak between 0.5 and 5 eV, but rises to 89 μm² per μm³ by 5 eV. The sphere's plasmon needs ε₁ near −3.5 and a small ε₂.", "From 0.39 eV to 0.79 eV, ε₁ is negative for one polarisation and positive for another, and that is the widest of several such stretches. But to count as hyperbolic it has to be larger in size than ε₂ in both, and no such range is 0.05 eV wide. Within that stretch it comes nearest at 0.64 eV, where ε is −19 + 26i across c and 10 + 64i along c."]}, "run_times": {"this_property": ["r²SCAN+rVV10 single point with independent-particle optics (10 atoms, 256 k-points, 128-point k-mesh for the optics, 152 bands, k·p interpolation between the k-points): 2.0 min on 4 vCPUs (Intel Xeon)."]}}